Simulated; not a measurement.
{"formula": "BaCeCuS4", "space_group": "P2_1/m", "property": "Bader charges", "method": {"name": "r²SCAN, with Bader's analysis of the density", "program": "our DFT code", "known_error": "In our tests on over 100 crystals, our DFT code's and VASP's mean charges of an element differed by 0.01 e in the median, and by about 0.3 e at most, in perchlorates, where our DFT code's match a calculation with all the electrons."}, "notes": ["Sites are numbered by element in the order of the structure's list, and are given only where an element's atoms differ by 0.05 e or more.", "A Bader charge is not an oxidation state: in a salt it's usually smaller, and in an alloy it also counts how the atoms share the space.", "Our own script averages the atoms' charges, and gives any maximum of the density on a bond between two like atoms of a non-metal or metalloid to those atoms.", "Electrons between the atoms, as in an electride, count as an atom's unless the density has a maximum there.", "The remaining notes are on the crystal's structure and ground state.", "r²SCAN leaves the 4f electron of trivalent Ce at the Fermi level, which can make an insulator a metal. A partly filled 4f shell has several states in r²SCAN, and a calculation can end in one that is up to 0.1 eV per atom above the lowest."], "values": {"mean_charges_e": {"Ba": 1.49, "Ce": 1.95, "Cu": 0.51, "S": -0.99}, "charges_of_unlike_sites_e": {"S1": -1.06, "S2": -1.16, "S3": -0.87}, "mean_basin_volumes_Å3": {"Ba": 26.0, "Ce": 18.3, "Cu": 12.2, "S": 26.0}}, "structure": {"cell": {"a": 6.759, "b": 5.752, "c": 8.657, "beta": 107.29}, "sites": [["Ba", "2e", 0.2392, 0.25, 0.4388], ["Ce", "2e", 0.2349, 0.25, 0.9393], ["Cu", "2e", 0.7382, 0.25, 0.8211], ["S", "2e", 0.9245, 0.25, 0.0843], ["S", "2e", 0.9353, 0.25, 0.649], ["S", "4f", 0.4846, 0.5159, 0.7806]], "relaxed_in": "r²SCAN", "starting_structure": "a calculated one from the Alexandria database"}, "ground_state": {"method": "r²SCAN", "program": "our DFT code", "energy_above_hull_meV_per_atom": 30, "magnetic_order": "none"}, "run_times": {"this_property": ["Our DFT code, r²SCAN single point with Bader charges (14 atoms, 288 k-points): 74 s on 16 vCPUs (Intel Xeon)."]}}